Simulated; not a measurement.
{"property": "adsorption energy", "adsorbate": "SiMe4", "adsorbate_name": "tetramethylsilane", "adsorbate_formula": "C4H12Si", "surface": "bare Al(111)", "series": ["Adsorption of trimethylsilyl compounds, Me3SiX, on bare Al(111), changing the group X", "Adsorption of the methylchlorosilanes on bare Al(111), changing the number of Cl", "Adsorption of the methylsilanes on bare Al(111), changing the number of methyl groups", "Adsorption of the compounds SiX4 on bare Al(111), changing the ligands", "Adsorption of SiMe4 on the close-packed faces of bare metals, changing the metal"], "definition": "The energy of the slab with one adsorbate, less those of the relaxed clean slab and the free adsorbate, so that a negative one means binding. It has no zero-point, thermal or spin–orbit term.", "method": "Plane-wave PAW DFT, with a dipole correction and Gaussian smearing of 0.2 eV, extrapolated to none. r²SCAN+rVV10 relaxed the slabs at a cutoff of 570 eV with a shifted 2×2 mesh, and their energies are single points with a Γ-centred 3×3 mesh. rev-vdW-DF2 and vdW-DF2 each relaxed the lowest structure and its references again, with no search of its own (so a looser form may be lower in it) and with the slab scaled to its own lattice, at 510 eV (570 for vdW-DF2). The free adsorbate is in a box, at Γ with 0.01 eV of smearing, relaxed from a conformer that the learned potential OrbMol chose. The DFT code's cutoffs are the middle of a smooth edge, and its single points have its search for lower electronic states. The slab's runs have no spin.", "slab": "The slab was cut from the bulk crystal, with 4 atomic layers. The lowest 2 are held at the bulk's places. Its cell has 64 Al, and one adsorbate on one side, which is 0.91 per nm².", "search": "The learned potential PET-MAD with D3 and another learned potential proposed poses from 240 starts and 48 further moves. DFT took a few steps in 10 trials, and went on to relax 4. The search was for the whole molecule, and didn't look for its reactions, whose products may lie much lower. Starts were put in contact, so a barrier may lie between the gas and a structure here.", "known_errors": "Against 16 measured energies of NH₃ and small organic molecules on Cu, Ag, Au and Pt, r²SCAN+rVV10 failed our check. It missed them by 0.22 eV on average (31% of their mean), always binding too strongly, and changes between like cases by 0.22 eV (42%). The other methods' errors in the energies were 11% in rev-vdW-DF2, 34% in vdW-DF2 and 55% in RPBE (4 cases). None of those adsorbates had Si. Against the RPA on its own structures, on Cu, Ru, Mo and TiN, r²SCAN+rVV10 bound molecules more strongly by 0.42 eV on average (44%, in 38 cases), and atoms and radicals by 0.45 eV (12%, in 17). rev-vdW-DF2 did so by 21% and 13%. In 70 random cases, two searches that were at least as thorough as this one differed by over 0.05 eV in five (by up to 1.2 eV, or about 50%), and in a sixth only one of them found a minimum with the molecule whole. So a lower structure is missed in a few per cent or more. In 25 cases, 1.3 to 2 times the area moved the energy by 0.02 eV on average (1%), and 0.19 at most. On ten metallic faces two more held layers moved CO's and O's energies by 0.06 eV on average (2%), and by 0.13 at most.", "adsorption_energy_eV": {"r²SCAN+rVV10": -0.32, "rev-vdW-DF2": -0.35, "vdW-DF2": -0.35}, "agreement": "The 3 functionals agree on the sign. They span 0.03 eV, or 9% of r²SCAN+rVV10's value.", "in_r²SCAN+rVV10": {"geometry": {"about": "A bond here is a distance within 0.4 Å of the sum of two covalent radii, or 0.3 Å with H.", "binding": "No atom of it is within bonding distance of the surface, and it has no ordinary hydrogen bond.", "pair_that_comes_nearest_to_a_bond_ang": {"adsorbate H to surface Al": 3.23}, "height_of_its_lowest_C_over_the_outermost_Al_ang": 3.98, "largest_move_in_the_slab_but_for_H_ang": {"Al": 0.03}, "shortest_distance_to_its_periodic_images_ang": 6.39}, "parts_of_the_energy_eV": {"straining_the_slab": 0.0, "straining_the_adsorbate": 0.0, "between_its_periodic_images_without_the_slab": 0.0, "joining_the_two_in_those_shapes": -0.32}, "rVV10's_term_within_the_whole_eV": -0.23, "bader_charges_e": {"warning": "Some basins in these runs were ill defined or lay off the nuclei, so these charges are less sure than usual.", "net_on_the_adsorbate's_atoms": -0.06}, "dipole_of_the_free_adsorbate_debye": 0.0, "work_function_clean_and_covered_eV": [4.17, 4.06], "structure": {"about": "In Å, from the slab's nearest atom, with z along the outward normal.", "cell_ang": [[11.281, 0.0, 0.0], [-5.641, 9.77, 0.0], [0.0, 0.0, 28.0]], "adsorbate": ["Si -0.05 -3.21 4.63", "C -0.02 -1.44 3.99", "H -0.01 -1.42 2.90", "H 0.88 -0.91 4.34", "H -0.89 -0.88 4.33", "C 1.47 -4.12 4.00", "H 1.49 -4.13 2.91", "H 2.39 -3.64 4.35", "H 1.48 -5.16 4.34", "C -0.06 -3.21 6.50", "H 0.83 -2.71 6.90", "H -0.08 -4.23 6.89", "H -0.93 -2.68 6.89", "C -1.59 -4.06 3.99", "H -1.64 -5.10 4.33", "H -1.60 -4.08 2.90", "H -2.50 -3.56 4.32"], "nearest_atoms_of_the_slab": ["Al 0.00 0.00 0.00", "Al -2.82 -4.89 0.00", "Al 2.82 -4.89 0.01", "Al -1.41 -2.44 -0.01", "Al 0.00 -4.89 0.00", "Al 1.41 -2.45 0.00", "Al -4.23 -2.45 0.03", "Al -2.82 0.00 0.03", "Al 2.82 0.00 0.02", "Al 1.41 -7.33 0.03"]}}, "as_the_other_functionals_relaxed_it": {"rev-vdW-DF2": {"lattice_longer_by_percent": 1.3, "distance_from_its_H_to_Al_ang": 3.15}, "vdW-DF2": {"lattice_longer_by_percent": 2.6, "distance_from_its_H_to_Al_ang": 3.26}}, "orbital_levels_from_the_vacuum_eV": {"about": "An empty level within 1.2 eV of the vacuum is left out.", "r²SCAN+rVV10": {"free_adsorbate": {"highest_filled": -7.26}}}, "runs_below": "They are those on the slab with its adsorbate, and any that ran out of memory. The references' had like inputs, and are left out with their warnings. The first steps were stopped after six on purpose, which the DFT code can call a failure.", "run_times": ["relaxations with a learned potential, and not DFT (81 atoms): 14 s on one shared H100.", "search for poses with the learned potential PET-MAD-S 1.6.0 and D3 (81 atoms): 575 s on 16 vCPUs (Intel Xeon).", "r²SCAN+rVV10 first steps from several poses in the DFT code, 3 runs (81 atoms): 345 to 749 s each on 8 vCPUs (Intel Xeon).", "r²SCAN+rVV10 relaxation, 2 runs (81 atoms): 84 to 87 s each on 8 vCPUs (Intel Xeon).", "r²SCAN+rVV10 single point, 4 runs (81 atoms): 62 to 176 s each on 8 vCPUs (AMD EPYC, Intel Xeon).", "rev-vdW-DF2 relaxation (81 atoms): 188 s on 8 vCPUs (Intel Xeon).", "rev-vdW-DF2 single point (81 atoms): 58 s on 8 vCPUs (Intel Xeon).", "vdW-DF2 relaxation (81 atoms): 232 s on 8 vCPUs (Intel Xeon).", "vdW-DF2 single point (81 atoms): 74 s on 8 vCPUs (Intel Xeon)."]}